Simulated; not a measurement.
{"formula": "Sc2MnRh9", "space_group": "P4/mmm", "property": "Bader charges", "method": {"name": "r²SCAN, with Bader's analysis of the density", "program": "our DFT code", "known_error": "In our tests on over 100 crystals, our DFT code's and VASP's mean charges of an element differed by 0.01 e in the median, and by about 0.3 e at most, in perchlorates, where our DFT code's match a calculation with all the electrons."}, "notes": ["Sites are numbered by element in the order of the structure's list, and are given only where an element's atoms differ by 0.05 e or more.", "A Bader charge is not an oxidation state: in a salt it's usually smaller, and in an alloy it also counts how the atoms share the space.", "Our own script averages the atoms' charges, and gives any maximum of the density on a bond between two like atoms of a non-metal or metalloid to those atoms.", "Electrons between the atoms, as in an electride, count as an atom's unless the density has a maximum there.", "The remaining notes are on the crystal's structure and ground state.", "r²SCAN can give a metal moments that are too large, or that the real one lacks, and can choose the wrong order."], "structure": {"cell": {"a": 3.862, "c": 11.623}, "sites": [["Sc", "2g", 0, 0, 0.3322], ["Mn", "1a", 0, 0, 0], ["Rh", "1c", 0.5, 0.5, 0], ["Rh", "2e", 0, 0.5, 0.5], ["Rh", "2h", 0.5, 0.5, 0.3304], ["Rh", "4i", 0, 0.5, 0.1592]], "relaxed_in": "r²SCAN", "starting_structure": "a calculated one from the Alexandria database"}, "values": {"mean_charges_e": {"Sc": 1.61, "Mn": 0.94, "Rh": -0.46}, "charges_of_unlike_sites_e": {"Rh1": -0.3, "Rh2": -0.52, "Rh3": -0.55, "Rh4": -0.43}, "mean_basin_volumes_Å3": {"Sc": 9.2, "Mn": 9.8, "Rh": 16.1}}, "ground_state": {"method": "r²SCAN", "program": "our DFT code", "energy_above_hull_meV_per_atom": 13, "magnetic_order": "antiferromagnetic"}, "run_times": {"this_property": ["Our DFT code, r²SCAN single point with Bader charges (24 atoms, 320 k-points, spin-polarised): 77 s on 16 vCPUs (AMD EPYC)."]}}